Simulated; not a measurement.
{"formula": "CoVO3", "space_group": "P-1", "property": "lattice thermal conductivity", "of": {"temperature_K": 600}, "method": {"name": "the phonons' Boltzmann equation with three-phonon, four-phonon and isotope scattering but none by spins, and wave-like tunnelling between branches, on forces from r²SCAN+U", "program": "The DFT code, phono3py 4.13 and FourPhonon 1.3, with our own scripts for the force constants", "known_error": "In our test of r²SCAN near 300 K on 7 crystals with such strongly damped phonons, it was typically a factor of 1.4 from the measured value, and mostly too low. None of those was a metal or a magnet, or held hydrogen."}, "notes": ["The crystal is taken as perfectly ordered, and any mixing of its elements on one kind of site, as in a solid solution, would usually lower the conductivity, and greatly if their masses differ widely.", "The conductivity is a mean over directions, for the perfect lattice as it is at 0 K, whether or not that survives to this temperature.", "The force constants were fitted to the forces in 70 randomly displaced supercells, with Born charges found by perturbation theory with PBEsol+U, on the crystal as relaxed in that, with a U of 3.32 eV on Co and 2.4 eV on V.", "The forces are those of the antiferromagnetic state that was calculated, at 0 K. Heat that the spins carry is left out, and so is their scattering of phonons. That scattering would lower the lattice's part, above all where the spins are disordered. In our test at 300 K, MnF₂, MnO and MnTe, and NiO and Fe₂O₃ with a U, came out at 0.7 to 1.4 times their measured conductivities, but Cr₂O₃ at 3.4 times.", "The strongest bonds set the cubic forces' share, which says little of a loosely held atom.", "The carriers' medians are weighted by the heat that each mode carries, and that of the free path needn't be the product of the other two. These medians follow whichever modes still carry the heat, so more scattering can raise them.", "Branches are counted from the lowest at each wavevector.", "The phonons' mesh has 891 wavevectors, and a listed mode's share of the heat is that of all its equivalent wavevectors together. The modes nearest Γ also stand for the longer waves that the mesh misses, so their shares, and those of the lowest frequencies, depend on the mesh.", "Tunnelling between branches is in the conductivity, and is left out of the shares of the heat and of the medians.", "An element's sites are numbered in the order in which the structure lists them.", "The heat capacity and the diffusivity too are the vibrations' alone.", "Wavevectors q are in the reciprocal axes of the conventional cell.", "The remaining notes are on the crystal's structure and ground state.", "In our tests on oxides, the gap in r²SCAN with a U missed measured ones by 0.5 eV on average, and was about as often too wide as too narrow.", "r²SCAN+U can choose the wrong magnetic order, or give one to a crystal that really has none."], "caution": "Some of these results are doubtful; see the notes after them.", "structure": {"cell": {"a": 4.921, "b": 5.04, "c": 5.415, "alpha": 62.44, "beta": 89.76, "gamma": 61.56}, "sites": [["Co", "2i", 0.15, 0.2125, 0.4296], ["V", "2i", 0.3553, 0.7841, 0.0524], ["O", "2i", 0.0739, 0.711, 0.2341], ["O", "2i", 0.2696, 0.6686, 0.7652], ["O", "2i", 0.4647, 0.9857, 0.2386]], "relaxed_in": "r²SCAN+U (U = 2.3 eV on Co and 1 eV on V)", "starting_structure": "a calculated one from the Materials Project"}, "values": {"conductivity_W_per_m_K": 4.7, "conductivity_by_axis_W_per_m_K": {"a": 5.2, "b": 4.9, "c": 4.5}, "principal_conductivities_W_per_m_K": [4.3, 4.5, 5.3], "isotopically_pure_conductivity_W_per_m_K": 4.7, "conductivity_in_100_nm_grains_W_per_m_K": 3.7, "conductivity_by_axis_within_one_100_nm_grain_W_per_m_K": {"a": 4.1, "b": 4.0, "c": 3.6}, "frequency_below_which_heat_is_carried_in_100_nm_grains_cm-1": {"50%": 104, "90%": 316}, "percent_of_heat_by_the_lowest_three_branches_in_100_nm_grains": 71, "lattice_thermal_diffusivity_mm2_per_s": 1.2, "isochoric_heat_capacity_MJ_per_m3_K": 3.81, "heat_carriers": {"median_free_path_nm": 16, "median_speed_km_per_s": 3.7, "median_lifetime_ps": 3.4, "percent_of_heat_capacity_that_carries_half_the_heat": 0.64}, "frequency_below_which_heat_is_carried_cm-1": {"50%": 85, "90%": 257}, "percent_of_heat_by_frequency_cm-1": {"0 to 50": 18, "50 to 100": 41, "100 to 150": 19, "150 to 200": 7, "200 to 250": 5, "250 to 300": 2, "300 to 350": 1, "350 to 400": 1, "400 to 450": 1, "over 450": 5}, "percent_of_heat_by_branch": {"1": 20, "2": 31, "3": 27, "4": 2, "5": 2, "6": 3, "7 to 30": 16}, "modes_that_carry_the_most_heat": [{"branch": 3, "at": "q = (0, 0, 1/9)", "equivalent_wavevectors": 2, "frequency_cm-1": 57, "speed_km_per_s": 7.0, "lifetime_ps": 20, "percent_of_heat": 4.1}, {"branch": 3, "at": "q = (1/11, 0, 0)", "equivalent_wavevectors": 2, "frequency_cm-1": 59, "speed_km_per_s": 8.0, "lifetime_ps": 14, "percent_of_heat": 3.4}, {"branch": 2, "at": "q = (1/11, 0, −1/9)", "equivalent_wavevectors": 2, "frequency_cm-1": 39, "speed_km_per_s": 4.1, "lifetime_ps": 35, "percent_of_heat": 2.3}, {"branch": 3, "at": "q = (1/11, 1/9, 0)", "equivalent_wavevectors": 2, "frequency_cm-1": 66, "speed_km_per_s": 7.7, "lifetime_ps": 8.6, "percent_of_heat": 2.2}, {"branch": 3, "at": "q = (1/11, 1/9, 1/9)", "equivalent_wavevectors": 2, "frequency_cm-1": 71, "speed_km_per_s": 7.6, "lifetime_ps": 8.4, "percent_of_heat": 1.9}, {"branch": 3, "at": "q = (0, 1/9, 1/9)", "equivalent_wavevectors": 2, "frequency_cm-1": 64, "speed_km_per_s": 7.1, "lifetime_ps": 7.6, "percent_of_heat": 1.6}, {"branch": 2, "at": "q = (0, 1/9, 0)", "equivalent_wavevectors": 2, "frequency_cm-1": 41, "speed_km_per_s": 4.1, "lifetime_ps": 25, "percent_of_heat": 1.6}, {"branch": 2, "at": "q = (1/11, 1/9, 1/9)", "equivalent_wavevectors": 2, "frequency_cm-1": 38, "speed_km_per_s": 4.0, "lifetime_ps": 23, "percent_of_heat": 1.5}], "heat_capacity_weighted_anharmonic_linewidth_percent_of_frequency": 4.7, "cubic_forces_at_classical_thermal_displacements_percent_of_harmonic": 22, "four_phonon_percent_of_heat_carrying_phonons_scattering": 12, "tunnelling_percent_of_conductivity": 14}, "ground_state": {"method": "r²SCAN+U", "program": "dft", "energy_above_hull_meV_per_atom": 15, "magnetic_order": "antiferromagnetic"}, "notes_on_the_results": {"notes": ["The direction of the lowest principal value lies 28° from the normal to a and c.", "The conductivity would be 12% higher without four-phonon scattering, and unchanged in the relaxation-time approximation.", "Our own correction for the longest sound waves, which phono3py's mesh samples poorly, gives 13% of the conductivity.", "The grains' walls are taken to scatter every phonon. The conductivity in grains includes 0.67 W/(m K) of tunnelling, which was calculated again with the walls' scattering added to the modes' widths. The values by axis within one grain include tunnelling.", "Tunnelling isn't calculated again for the mean values without four-phonon scattering and with one isotope of each element, but is held at 0.67 W/(m K).", "By the fitted force constants, the lowest optical mode at Γ is 158 cm⁻¹, with 86% of its kinetic energy on Co and 10% on V; and the lowest mode of the waves that double the cell, at q = (0, 0, 1/2), is 109 cm⁻¹, with 53% of its kinetic energy on V, 32% on O (13% on O2) and 15% on Co. A mode can be low because its atoms are heavy, so these shares needn't show which atom is held most loosely.", "At 600 K its phonons are strongly damped. Heat then also shifts their frequencies, which is left out, and can change the value by a third or more.", "A separate calculation of its harmonic spectrum, by frozen waves, found no imaginary mode at its own wavevectors."]}, "run_times": {"this_property": ["Drawing of randomly displaced supercells: 3 s on 4 vCPUs (AMD EPYC).", "r²SCAN+U single point, 74 runs (spin-polarised): from 30 s (60 atoms, 2×2×2 k-mesh) to 4.0 min (100 atoms, 18 k-points) on 16 vCPUs, summing to 1.7 h.", "PBEsol+U single point, 4 runs (20 atoms, spin-polarised): from 11 s (32 k-points, light settings) to 26 s (48 k-points) on 4 vCPUs (AMD EPYC), summing to 64 s.", "PBEsol+U single point (20 atoms, 224 k-points, spin-polarised): 22 s on 16 vCPUs (AMD EPYC).", "PBEsol+U search for the lowest filling of the orbitals, 2 runs (20 atoms, 18 k-points, spin-polarised, light settings): 9 to 79 s each on 4 vCPUs (AMD EPYC).", "PBEsol+U relaxation (20 atoms, 48 k-points, spin-polarised, 10 steps): 15 s on 16 vCPUs (AMD EPYC).", "PBEsol+U single point with band energies, 3 runs (20 atoms, 224 k-points, spin-polarised): from 22 s (bands at 45 k-points) to 30 s (bands at 178 k-points) on 16 vCPUs (AMD EPYC), summing to 78 s.", "PBEsol+U DFPT permittivity and Born charges with their ground state (20 atoms, 120 k-points, further k-points of its own for the field's response, spin-polarised): 3.4 min on 16 vCPUs (AMD EPYC).", "phono3py and FourPhonon, phonon Boltzmann transport with three-phonon scattering and randomly sampled four-phonon processes, after a fit of force constants to given forces (10 atoms, 891 three-phonon q-points): 8.8 min on 16 vCPUs (AMD EPYC).", "Together these used 31 vCPU-hours."]}}